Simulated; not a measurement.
{"formula": "YPt5Ge2", "space_group": "Immm", "property": "orbital make-up of the electronic states", "method": {"name": "r²SCAN, with Löwdin's projections of the states", "program": "our DFT code", "known_error": "In our tests on 61 crystals, our DFT code and VASP agreed within 0.05 eV on a centre and 1 point on a share nine times in ten, but another choice of orbitals often changes a share by 10 to 60% of itself, and typically moves a centre by 0.1 eV, or by 0.3 for an early metal's d and 0.7 for a metal's p."}, "notes": ["Our DFT code projects the states on free atoms' orbitals, made orthogonal by Löwdin's method, and our own script averages over energy, so counts and shares are approximate.", "A shell's centre is the mean energy of the middle 80% of its filled states, over all its element's atoms, and its marks are the means around their 10% and 90% points. Its count includes its share of the bonds, so a formally empty shell has one too.", "Energies are from the Fermi level, and states are counted down to −12 eV, or −17 for Y 4d, Ge 4s and Ge 4p. A shell may have gaps between its marks, so its centre is a mean and needn't be a level. Weight in a distant band can pull a mark far out, and the centre too.", "Densities of states are of both spins, and are converged to about 5%, except beside narrow peaks and in dips. Those at the Fermi level are averaged over about 0.1 eV, so beside a steep edge they take in its tail.", "The rest of the states lies in shells that aren't named, such as most elements' outer s, or in no orbital, as between the atoms. Most metals' empty p shells aren't projected on, so their neighbours' counts and shares take in part of that weight.", "The d shell of Y is wide enough to take in part of the neighbours' states, so its weight in the filled states and at the Fermi level can be too high.", "These states are calculated without spin–orbit coupling, which would split Pt 5d."], "values": {"filled_shells": {"Y 4d": {"electrons_per_atom": 1.9, "centre_eV": -3.23, "lower_mark_eV": -7.6, "upper_mark_eV": -0.6}, "Pt 5d": {"electrons_per_atom": 9.0, "centre_eV": -3.89, "lower_mark_eV": -6.2, "upper_mark_eV": -1.7}, "Ge 4s": {"electrons_per_atom": 1.4, "centre_eV": -10.12, "lower_mark_eV": -11.8, "upper_mark_eV": -2.9}, "Ge 4p": {"electrons_per_atom": 2.9, "centre_eV": -5.06, "lower_mark_eV": -7.5, "upper_mark_eV": -1.2}}, "states_at_the_fermi_level_per_eV_per_atom": 0.49, "mean_states_per_eV_per_atom_in_ranges_from_the_fermi_level": {"−1.5 to 0 eV": 0.41, "−0.3 to 0 eV": 0.3, "0 to 0.3 eV": 0.53, "0 to 1.5 eV": 0.46}, "shares_at_the_fermi_level_percent": {"Pt 5d": 54, "Ge 4p": 17, "Y 4d": 12, "Ge 4s": 3, "the rest": 13}, "states_at_the_fermi_level_per_eV_per_atom_of_its_element": {"Y 4d": 0.47, "Pt 5d": 0.42, "Ge 4s": 0.057, "Ge 4p": 0.34}}, "structure": {"cell": {"a": 3.885, "b": 7.159, "c": 9.893}, "sites": [["Y", "2a", 0, 0, 0], ["Pt", "2d", 0.5, 0, 0.5], ["Pt", "8l", 0, 0.2023, 0.3583], ["Ge", "4j", 0.5, 0, 0.25]], "relaxed_in": "r²SCAN", "starting_structure": "a calculated one from the Alexandria database"}, "ground_state": {"method": "r²SCAN", "program": "our DFT code", "energy_above_hull_meV_per_atom": 58, "magnetic_order": "none"}, "notes_on_the_results": {"notes": ["Within 1.5 eV of the Fermi level the density of states, per eV and atom and averaged over about 0.1 eV, is highest (0.62) at the lower end of that range. Within 1.5 eV of the Fermi level it is lowest (0.25) at −0.20 eV."]}, "run_times": {"this_property": ["Our DFT code, r²SCAN single point with density of states (8 atoms, 10×10×10 k-mesh, 19×19×19 k-mesh for the density of states): 58 s on 16 vCPUs (Intel Xeon)."]}}